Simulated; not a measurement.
{"formula": "Rb2KUBr6", "space_group": "C2/m", "property": "magnetic ground state among collinear orders", "method": {"name": "r²SCAN+U (U = 1 eV on uranium)", "program": "dft", "known_error": "On oxides and halides of Ce and uranium we have tested it on only two measured magnets, which are too few to give its error."}, "notes": ["The moments are spins alone, and a site's is that within a sphere whose radius is about 0.4 of its atom's shortest bond.", "The values with spin–orbit coupling rest on a further run, with no atom moved and the spins started along c. All the others leave it out. A small change in an actinide's spin doesn't show that the coupling matters little.", "The moments on uranium are the spins alone, without the orbital moment, which opposes the spin and is usually as large or larger. The real moments on uranium, and their order, may be quite different, or they may vanish.", "In our tests on UO₂, CeO₂ and CeF₃, the gap in r²SCAN+U was about 1 to 3 eV too narrow (against the measured gaps in Chen and Kaltsoyannis, J. Phys. Chem. C 126, 11426, 2022; Lukens et al., Chemical Science, 2023; and Itoh et al., Journal of Luminescence, 2009).", "With spin–orbit coupling a gap in r²SCAN+U is usually too narrow, so it needn't be nearer the real one than the gap without."], "caution": "Some of these results are doubtful; see the notes after them.", "values": {"magnetic_order": "ferromagnetic", "kind_of_order_is_decided_in_this_method": false, "net_moment_μB_per_formula_unit": 3.0, "magnetisation_T": 0.086, "site_moments_μB": {"U": 2.78}, "with_spin_orbit": {"sizes_of_spin_moments_μB": {"U": 2.67}, "net_spin_moment_μB_per_formula_unit": 2.9}, "without_it_on_the_same_k_points": {"sizes_of_spin_moments_μB": {"U": 2.78}, "net_spin_moment_μB_per_formula_unit": 3.0}, "list_of_orders": [{"order": "parallel spins", "energy_meV_per_magnetic_atom": 0}, {"order": "spins opposed in none of the U–U pairs at 8.22 Å and all at 8.42 Å", "energy_meV_per_magnetic_atom": 0.2}, {"order": "spins opposed in half of the U–U pairs at 8.22 Å and none at 8.42 Å", "energy_meV_per_magnetic_atom": 0.2}, {"order": "spins opposed in half of the U–U pairs at 8.22 Å and all at 8.42 Å", "energy_meV_per_magnetic_atom": 0.2}, {"order": "spins opposed in all of the U–U pairs at 8.22 Å and none at 8.42 Å", "energy_meV_per_magnetic_atom": 0.2}]}, "structure": {"cell": {"a": 14.216, "b": 8.269, "c": 8.416, "beta": 124.28}, "sites": [["Rb", "4i", 0.2477, 0, 0.7249], ["K", "2a", 0, 0, 0], ["U", "2d", 0, 0.5, 0.5], ["Br", "4i", 0.2676, 0, 0.1533], ["Br", "8j", 0.0692, 0.2556, 0.3347]], "relaxed_in": "r²SCAN+U (U = 1 eV on uranium)", "starting_structure": "a calculated one from the Alexandria database"}, "ground_state": {"method": "r²SCAN+U", "program": "dft", "energy_above_hull_meV_per_atom": 36}, "notes_on_the_results": {"notes": ["By their coarse meshes of k-points, the list's energies can be several meV off.", "The magnetic order is undecided, since the lowest states are too close to rank with confidence. One of them has opposed spins and no net moment, and the values are for another. The spins lie 8.2 Å or more apart and hardly couple, so they would be paramagnetic at all but the lowest temperatures.", "This is the lowest state found from seven collinear starts. The list's distances and energies, per U, are from rougher runs with fewer k-points, on the structure relaxed from parallel spins. With the full k-points, and relaxed only where that promised a gain, the best other state lies within 0.1 meV per U of it. In the rougher runs, an opposed order at +0.2 meV per U has a gap in r²SCAN+U that is 0.06 eV wider than parallel spins'. The list leaves out further states, from +0.2 up.", "The electrons with a U may settle in several states, and this is the lowest that a search found in this cell."]}}